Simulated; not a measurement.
{"formula": "Ca2WO5", "space_group": "Pnma", "property": "lattice thermal conductivity", "of": {"temperature_K": 300}, "method": {"name": "harmonic phonons by finite displacements in r²SCAN", "program": "Our DFT code for the forces and phonopy 4.13 for the interpolation, with our own scripts for the force constants and sums", "known_error": "In our tests of r²SCAN, 11 of 136 crystals with a measured structure had an imaginary mode, and in 7 crystals whose lowest mode was at 20i to 73i cm⁻¹, VASP's lay within 9 cm⁻¹ of it."}, "notes": ["The values leave out spin–orbit coupling.", "The remaining notes are on the crystal's structure and ground state.", "In a wide-gap oxide of Ti, V, Nb, Ta, Mo or W, the gap in r²SCAN is typically 0 to 15% below the measured edge of absorption, by our tests."], "caution": "Some of these results are doubtful; see the notes after them.", "structure": {"cell": {"a": 7.153, "b": 5.38, "c": 10.521}, "sites": [["Ca", "4c", 0.001, 0.25, 0.2317], ["Ca", "4c", 0.1579, 0.25, 0.5799], ["W", "4c", 0.1886, 0.25, 0.9384], ["O", "4a", 0, 0, 0], ["O", "4c", 0.062, 0.25, 0.7858], ["O", "4c", 0.2712, 0.25, 0.1181], ["O", "8d", 0.1469, 0.4996, 0.3985]], "relaxed_in": "r²SCAN", "starting_structure": "a calculated one from the Alexandria database"}, "values": {"conductivity_W_per_m_K": null}, "ground_state": {"method": "r²SCAN", "program": "our DFT code", "energy_above_hull_meV_per_atom": 68, "magnetic_order": "none"}, "notes_on_the_results": {"notes": ["No conductivity was calculated, since the Boltzmann equation needs every phonon to be real.", "There are imaginary modes at 8 of the 8 wavevectors that were calculated. The lowest calculated mode is 145i cm⁻¹ at Γ. It has 97% of its kinetic energy on O. O moves furthest. So the crystal would distort at 0 K, unless zero-point motion prevents it. Heat can make such a structure stable, which harmonic phonons can't show.", "The remaining notes are on the crystal's structure and ground state.", "Another structure of this formula, one from the Materials Project in space group P2_1/c, lies 27 meV per atom below the crystal."]}, "run_times": {"this_property": ["Our DFT code, r²SCAN single point (32 atoms, 64 k-points): 38 s on 4 vCPUs (AMD EPYC).", "Our DFT code, r²SCAN single point, 129 runs: from 11 s (32 atoms, 64 k-points) to 70 s (64 atoms, 32 k-points) on 16 vCPUs (AMD EPYC), summing to 76 min.", "Our DFT code, r²SCAN DFPT permittivity and Born charges with their ground state (32 atoms, 36 k-points, further k-points of its own for the field's response): 51 s on 16 vCPUs (AMD EPYC).", "phonopy, phonon spectrum and thermal properties from given force constants (32 atoms): 9 s on 4 vCPUs (AMD EPYC).", "phonopy, phonon density of states from given force constants (32 atoms): 4 s on 4 vCPUs (AMD EPYC).", "Together these used 20 vCPU-hours."]}}